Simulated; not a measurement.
{"formula": "TiO2", "space_group": "Pbcn", "property": "point defect", "of": {"defect": "Al on Ti's site"}, "method": {"name": "HSE06 supercell at one k-point, with the atoms held where r²SCAN left them after a search in PBEsol, and corrected for its size", "program": "VASP 6.6.1, with our DFT code for the band gap and the permittivities, and pydefect 0.10.1 for the correction", "known_error": "Only two deep acceptors' levels were checked, which were 0.06 and 0.13 eV deeper than measured; it binds localised holes less deeply than our study in r²SCAN, by up to 2 eV in the widest gaps."}, "notes": ["Charges from +1 to −1 were calculated, in a supercell of 96 atoms whose images lie 10.6 Å apart. There, at one mean-value k-point, away from Γ, VASP relaxed nine defect structures with PBEsol, and then, with r²SCAN, the best at each charge that the defect held. A relaxation stops, often at its first step in the second functional, once it is predicted to gain under 4 meV more in the first or 8 meV in the second, and that gain is counted. One that runs out of steps may have up to 50 meV left. The size correction (after Kumagai and Oba) uses a static permittivity of 31 to 88 by axis.", "This Al has no valence electron left to give once the defect's charge is −1, so at +1 the further holes are on the host's atoms. Only the nearest neighbours are listed, so longer bonds may be left out.", "The remaining notes are on the crystal's structure and ground state.", "A real form can lie above another if it is made at high pressure or temperature. DFT can also misrank two forms, as r²SCAN puts rutile above anatase, and hcp Co above bcc.", "In a wide-gap oxide of Ti, V, Nb, Ta, Mo or W, the gap in r²SCAN is typically 0 to 15% below the measured edge of absorption, by our tests."], "caution": "Some of these results are doubtful; see the notes after them.", "structure": {"cell": {"a": 4.545, "b": 5.513, "c": 4.894}, "sites": [["Ti", "4c", 0, 0.1757, 0.25], ["O", "8d", 0.2289, 0.1182, 0.5808]], "relaxed_in": "r²SCAN", "starting_structure": "a measured one from the Crystallography Open Database"}, "values": {"host_band_gap_eV": 4.19, "stable_charges": [1, 0, -1], "transition_levels": [{"charges": "+1/0", "above_valence_band_eV": 0.67, "below_conduction_band_eV": 3.52}, {"charges": "0/-1", "above_valence_band_eV": 0.83, "below_conduction_band_eV": 3.37}]}, "ground_state": {"method": "r²SCAN", "program": "our DFT code", "energy_above_hull_meV_per_atom": 8, "magnetic_order": "none"}, "notes_on_the_results": {"notes": ["VASP then ran HSE06 on three of the defect's structures and on the perfect cell, with the atoms held. Those are the states that were stable in r²SCAN or might become so, and the hybrid hasn't tested any other charge. The valence-band top is the perfect cell's highest level, moved by r²SCAN's step from its k-point to the true top, and the gap of 4.2 eV is HSE06's by our DFT code.", "As the Fermi level rises through the gap, the defect's charge goes from +1 to 0, then −1. (+1/0) lies 0.67 eV above the valence-band top and 3.52 eV below the conduction-band bottom. (0/−1) lies 0.83 eV above the valence-band top and 3.37 eV below the conduction-band bottom.", "Counting from the valence-band top, the study from r²SCAN's energies, in the same gap, has (+1/0) unsettled at 0.40 eV; (0/−1) at 0.69 eV. That study's energy at a charge of 0 isn't plain r²SCAN's, whose self-interaction tends to spread a carrier. The trapped hole's energy is taken from its orbital, as calculated in the same structure without that carrier.", "At a charge of −1, it has 6 O at 1.90 to 1.98 Å, where Ti had 6 O at 1.87 to 2.10 Å. At a charge of 0, with one unpaired electron and 74% of the atoms' spin on one O, it has 6 O at 1.88 to 1.97 Å, where Ti had 6 O at 1.87 to 2.10 Å. At a charge of +1, it has 6 O at 1.80 to 2.07 Å, where Ti had 6 O at 1.87 to 2.10 Å, and lies 0.3 Å off the site, and one O atom has moved 0.8 Å off its site, and two O have formed a bond of 1.53 Å.", "At a charge of +1, HSE06 leaves a force of 0.8 eV/Å, net of any in the perfect cell, on an atom, so that state might gain up to some tenths of an eV by relaxing. With self-interaction taken out, the study in r²SCAN traps a hole 0.69 eV from the valence-band top, at a charge of 0. Methods can differ by half an eV or more on such a carrier, even on one structure.", "The charge 0 is stable by only 0.08 eV, which is within this method's error, so it may not be stable at all. In the study in r²SCAN, the last hole at a charge of +1 is bound hardly more deeply, if at all, than one that traps itself in the perfect crystal, which gains 0.31 eV with its self-interaction avoided. So it may belong or pass to the host, and that charge may not be stable. In such a compound of Ti, HSE06's gap may be too wide as well as too narrow, and the levels' depths err with it.", "The remaining notes are on the crystal's structure and ground state.", "The crystal lies 8 meV per atom above another structure of this formula, a measured one (COD 7206075) in space group I4_1/amd."]}, "run_times": {"this_property": ["Our DFT code, r²SCAN single point (12 atoms, 72 k-points): 7 s on 4 vCPUs (AMD EPYC).", "Our DFT code, HSE06 single point with band energies (12 atoms, 54 k-points, bands at 4 k-points): 35 s on 16 vCPUs (AMD EPYC).", "Our DFT code, r²SCAN single point with band energies (12 atoms, 192 k-points, bands at 4 k-points): 8 s on 4 vCPUs (AMD EPYC).", "Our DFT code, r²SCAN DFPT Γ-point phonons, permittivity and Born charges with their ground state (12 atoms, 72 k-points, further k-points of its own for the field's response): 19 s on 16 vCPUs (AMD EPYC).", "pydefect, finite-size charge corrections, 18 runs: 2 to 3 s each on 4 vCPUs (AMD EPYC), summing to 42 s.", "Its runs, timed or not, include those on the perfect crystal, and the semilocal search for the defect's structures."]}}